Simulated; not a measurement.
{"formula": "Ca2Mg5Si8O22F2", "space_group": "C2/m", "property": "band gap", "method": {"name": "HSE06, without phonons or spin–orbit coupling, but for the values that name the coupling", "program": "dft"}, "values": {"band_gap_eV": 7.06, "gap_type": "direct", "valence_top_at": "Γ", "conduction_bottom_at": "Γ", "least_direct_gap_eV": 7.06, "band_gap_with_spin_orbit_eV": 7.06}, "structure": {"cell": {"a": 9.82, "b": 17.998, "c": 5.268, "beta": 104.65}, "sites": [["Ca", "4g", 0, 0.2779, 0], ["Mg", "2c", 0, 0, 0.5], ["Mg", "4g", 0, 0.0883, 0], ["Mg", "4h", 0, 0.1762, 0.5], ["Si", "8j", 0.2111, 0.3289, 0.6957], ["Si", "8j", 0.218, 0.4163, 0.2029], ["O", "4i", 0.3405, 0, 0.7926], ["O", "8j", 0.1124, 0.0848, 0.718], ["O", "8j", 0.1185, 0.1698, 0.2244], ["O", "8j", 0.1354, 0.2512, 0.7081], ["O", "8j", 0.1527, 0.3647, 0.3989], ["O", "8j", 0.1551, 0.3807, 0.9117], ["F", "4i", 0.1017, 0, 0.2121]], "relaxed_in": "r²SCAN", "starting_structure": "a measured one from the Crystallography Open Database"}, "ground_state": {"method": "r²SCAN", "program": "dft", "energy_above_hull_meV_per_atom": 0, "band_gap_eV": 5.98, "magnetic_order": "none"}, "notes_on_the_results": {"notes": ["Spin–orbit coupling doesn't change the gap in r²SCAN on this structure, and so is taken not to change HSE06's."], "on_the_method": {"known_error": "In our tests on 19 crystals other than halides to which it gave over 6 eV, HSE06 missed the measured gap, mostly an edge of absorption, by 0.65 eV on average, and was usually too narrow."}}, "run_times": {"this_property": ["HSE06 single point (39 atoms, 16 k-points): 25 s on 16 vCPUs (AMD EPYC).", "r²SCAN+SOC single point with band energies (39 atoms, 24 k-points, with a search for the band edges over many further k-points): 41 s on 16 vCPUs (AMD EPYC).", "Together these used 18 vCPU-minutes.", "Of these, the runs added for a study of the band edges with spin–orbit coupling (methods run: r²SCAN+SOC) used 11 vCPU-minutes.", "A calculation may also rest on runs that weren't added for it."]}}